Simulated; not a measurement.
{"formula": "Sr2Au6ZnAl", "space_group": "C2/m", "property": "relaxed structure and formation energy", "method": {"name": "r²SCAN", "program": "dft", "known_error": "On alloys and other crystals with few anions or none in our tests, it missed measured formation enthalpies by 0.05 eV per atom and volumes by 1.5% on average. Its competing phases and elements may have used any of our builds. Put on one zero, their energies agreed within 0.13 meV per atom in nine of ten, but about one magnetic run in fifty ended in another state."}, "notes": ["A learned potential took the relaxation's first steps, and DFT finished it. No distortion of lower symmetry was looked for, except any that an order of spins or orbitals brings, so the crystal may be unstable against one.", "The values with spin–orbit coupling rest on a further run, with no atom moved. All the others leave it out.", "The hull is built from a list of measured and predicted phases of these elements, in the same method. Most of those were relaxed by a learned potential and then loosely by DFT, which in a few left the potential's cell as it was.", "In our tests the cohesive energies of 22 transition metals missed by 0.4 eV per atom on average, and a compound carries its elements' errors in proportion.", "The states at the Fermi level are averaged over about 0.1 eV.", "A label such as Au1 counts that element's sites, in the structure's order.", "The formation energy is relative to fcc Sr (ferromagnetic in r²SCAN, unlike the real metal; the moments lower that metal by about 8 meV per Sr atom), fcc Au, hcp Zn and fcc Al.", "Our list of phases has no other structure of this formula, so none was compared."], "values": {"formation_energy_eV_per_atom": -0.566, "energy_above_hull_meV_per_atom": 79, "cohesive_energy_eV_per_atom": 3.48, "band_gap_eV": 0.0, "states_at_fermi_level_per_eV_per_atom": 0.36, "unenhanced_sommerfeld_coefficient_mJ_per_K2_per_mol_of_atoms": 0.84, "density_g_per_cm3": 10.41, "volume_Å3_per_atom": 23.11, "magnetic_order": "none", "formation_energy_with_spin_orbit_eV_per_atom": -0.57, "band_gap_with_spin_orbit_eV": 0.0, "states_at_fermi_level_with_spin_orbit_per_eV_per_atom": 0.38, "dimensions_of_bonding": 3, "is_polar": false, "nearest_neighbours_Å": {"Au–Al": 2.56, "Au–Zn": 2.59, "Sr–Au": 3.22}, "neighbours": {"Sr": "11 Au at 3.22 to 3.73 Å and 2 Zn at 3.69 Å", "Au1": "1 Al at 2.57 Å, 1 Zn at 2.59 Å, 4 Au (2 at 2.86 and 2 at 2.88 Å) and 3 Sr (2 at 3.22 and 1 at 3.68 Å) [2 more Au at 3.59 Å]", "Au2": "1 Al at 2.56 Å, 1 Zn at 2.61 Å, 4 Au at 2.82 to 2.88 Å and 4 Sr at 3.31 to 3.73 Å", "Zn": "6 Au (2 at 2.59 and 4 at 2.61 Å) and 4 Sr at 3.69 Å", "Al": "6 Au (4 at 2.56 and 2 at 2.57 Å)"}, "shortest_distances_of_other_pairs_Å": {"Sr–Al": 3.76}, "lowest_mixture_of_other_formulas": [{"formula": "Sr2Au6Al3", "space_group": "R-3c", "share_of_atoms": 0.367, "formation_energy_eV_per_atom": -0.702, "structure_is_by_analogy": true}, {"formula": "Sr2Au6Zn3", "space_group": "R-3c", "share_of_atoms": 0.367, "formation_energy_eV_per_atom": -0.593, "structure_is_from": "the Materials Project"}, {"formula": "SrAu5", "space_group": "P6/mmm", "share_of_atoms": 0.133, "formation_energy_eV_per_atom": -0.482, "structure_is_from": "the Materials Project"}, {"formula": "SrAu2", "space_group": "Imma", "share_of_atoms": 0.133, "formation_energy_eV_per_atom": -0.793, "structure_is_from": "the Materials Project"}], "energy_above_that_mixture_meV_per_atom": 79}, "structure": {"cell": {"a": 12.635, "b": 5.699, "c": 8.612, "beta": 131.81}, "sites": [["Sr", "4i", 0.2549, 0, 0.8053], ["Au", "4i", 0.2492, 0, 0.3723], ["Au", "8j", 0.0124, 0.2478, 0.267], ["Zn", "2a", 0, 0, 0], ["Al", "2d", 0, 0.5, 0.5]], "relaxed_in": "r²SCAN", "before_relaxation": {"source": "a calculated one from the Alexandria database", "space_group": "C2/m", "cell": {"a": 12.68, "b": 5.841, "c": 8.616, "beta": 131.61}, "sites": [["Sr", "4i", 0.2556, 0, 0.8022], ["Au", "4i", 0.2494, 0, 0.3737], ["Au", "8j", 0.0111, 0.2469, 0.2676], ["Zn", "2a", 0, 0, 0], ["Al", "2d", 0, 0.5, 0.5]]}}, "notes_on_the_results": {"notes": ["No lower state came from starting with parallel spins."]}, "run_times": {"relaxation_and_ground_state": ["The learned potential PET-MAD, first guess at the structure, which DFT may not use (10 atoms): 13 s on 4 vCPUs (Intel Xeon).", "r²SCAN single point, 2 runs (10 atoms): 18 s (144 k-points, light settings) and 36 s (45 k-points, spin-polarised) on 4 vCPUs (Intel Xeon).", "r²SCAN single point, 3 runs (10 atoms): from 8 s to 9 s (both of those: 144 k-points, spin-polarised, light settings) on 16 vCPUs, summing to 26 s.", "r²SCAN relaxation (10 atoms, 180 k-points, 6 steps): 26 s on 16 vCPUs (Intel Xeon).", "r²SCAN single point with band energies (10 atoms, 200 k-points, bands at 300 k-points): 66 s on 16 vCPUs (Intel Xeon).", "r²SCAN single point with density of states (10 atoms, 75 k-points, 600-point k-mesh for the density of states): 9 s on 16 vCPUs (AMD EPYC).", "r²SCAN+SOC single point with density of states (10 atoms, 75 k-points, 600-point k-mesh for the density of states): 58 s on 16 vCPUs (Intel Xeon).", "Together these used 54 vCPU-minutes."]}}